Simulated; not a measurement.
{"formula": "WMo3Se8", "space_group": "P-6m2", "property": "vacancy", "of": {"defect": "Se vacancy", "site": ["Se", "2h", "1/3", "2/3", 0.4368], "charge": 0}, "method": {"name": "r²SCAN+rVV10 supercell, relaxed in a fixed cell", "program": "dft", "known_error": "In 25 pure metals the vacancy's energy was 0.3 eV from the measured one on average and up to 1.1 eV off, and five vacancies other than O's in compounds with a gap were 0.2 to 1.1 eV too low; no alloy or metallic compound was checked, and of magnetic compounds only two oxides, whose O vacancies were 0.3 and 0.9 eV too high."}, "notes": ["It is in a supercell of 108 atoms that repeats every 9.9 Å.", "In the compound the chemical potential of Se is at most its element's, and wherever it is lower, the vacancy costs less by as much.", "Only the neutral defect was calculated, though in a crystal with a gap a charged one may cost less.", "An element's sites are numbered in the order in which the structure lists them.", "The values leave out spin–orbit coupling."], "caution": "The crystal's structure or ground state is in some doubt; see the notes after the results.", "values": {"formation_energy_with_its_atom_put_in_its_element_eV": 3.06, "the_same_with_no_atom_moved_eV": 3.26, "element_as": "trigonal Se (space group P3_121)", "change_of_net_moment_muB": 0.0}, "structure": {"cell": {"a": 3.304, "c": 26.215}, "sites": [["W", "1a", 0, 0, 0], ["Mo", "1b", 0, 0, 0.5], ["Mo", "2h", "1/3", "2/3", 0.2502], ["Se", "2g", 0, 0, 0.187], ["Se", "2g", 0, 0, 0.3135], ["Se", "2h", "1/3", "2/3", 0.0635], ["Se", "2h", "1/3", "2/3", 0.4368]], "relaxed_in": "r²SCAN+rVV10", "starting_structure": "an ordered model of a disordered alloy, made by putting other elements into a structure from the Materials Project or the Crystallography Open Database and relaxing it with the learned potential PET-OMat"}, "ground_state": {"method": "r²SCAN+rVV10", "program": "dft", "energy_above_hull_meV_per_atom": 0, "magnetic_order": "none"}, "notes_on_the_results": {"notes": ["Of the sites that DFT relaxed, the cheapest is Se4.", "Relaxing moves the nearest atoms: 3 Mo by 0.04 Å inwards on average.", "The crystal's gap in r²SCAN+rVV10 is 0.98 eV, and the vacancy leaves 4.0 empty states in it, about 0.7 eV above the valence band. Its filled levels lie in the valence band or near it, so any electrons that it frees lie that low, which doesn't rule out a deep donor.", "A learned potential (PET-OMat) gave DFT its first guesses, and found no other low minimum by pushing the atoms around this vacancy. Also relaxed: Se2, at the same energy (its largest move is Mo's 0.08 Å); Se1, at the same energy (its largest move is Mo's 0.08 Å); Se3, 0.10 eV higher (its largest move is W's 0.12 Å).", "The remaining notes are on the crystal's structure and ground state.", "At its size, the gap in r²SCAN+rVV10 is typically 20 to 40% too narrow, by our tests, and can be under half the real one."]}, "run_times": {"this_property": ["The learned potential PET-OMat, relaxations of a supercell with a vacancy (107 atoms, 4 defect positions): 99 s on 16 vCPUs (Intel Xeon).", "r²SCAN+rVV10 relaxation in a fixed cell, 5 runs (9 k-points): from 1.9 min (107 atoms, 5 steps) to 3.0 min (107 atoms, 9 steps) on 16 vCPUs (AMD EPYC), summing to 12 min.", "r²SCAN+rVV10 single point, 16 runs (107 atoms): from 65 s (9 k-points) to 2.8 min (9 k-points, spin-polarised) on 16 vCPUs (AMD EPYC), summing to 33 min.", "r²SCAN+rVV10 single point, 2 runs (12 atoms): 13 s (81 k-points) and 31 s (288 k-points) on 4 vCPUs (AMD EPYC).", "Together these used 12 vCPU-hours.", "Its runs, timed or not, include those on the perfect crystal, but not any shared ones behind its element's energy."]}}